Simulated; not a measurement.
{"formula": "Sc2Hf2Sn2C", "space_group": "I4/mmm", "property": "electric field gradients and quadrupole couplings", "method": {"name": "r²SCAN", "program": "dft", "known_error": "In our tests on 74 crystals, none a known magnet or with a U, 83 quadrupole couplings lay typically 10% from the measured ones, but small ones can be far off, and in four salts with nearly degenerate d orbitals Fe's Mössbauer splittings were mostly 1.6 to 3 times too large."}, "notes": ["The gradients are for atoms at rest. Vzz is the tensor's principal value of largest size. A coupling is the size of eQVzz/h, for the isotope's tabulated quadrupole moment Q (Stone, IAEA, INDC(NDS)-0833, 2021).", "Spin–orbit coupling is left out, which can move the gradients at and beside Hf and Sn. In our tests it moved some heavy elements' by next to nothing, and Bi's in Bi₂Se₃ by over half.", "The gradients are those of the magnetic state, whose order, uneven filling of the orbitals or slight distortion can give a site a gradient or an asymmetry that the structure's symmetry forbids. Where it makes a site's atoms differ, the largest is given. An NQR line leaves out the hyperfine field of that order, which would split it."], "caution": "Some of these results are doubtful; see the notes after them.", "structure": {"cell": {"a": 4.431, "c": 15.022}, "sites": [["Sc", "4e", 0, 0, 0.1552], ["Hf", "4c", 0, 0.5, 0], ["Sn", "4e", 0, 0, 0.3562], ["C", "2a", 0, 0, 0]], "relaxed_in": "r²SCAN", "starting_structure": "a calculated one from the Alexandria database"}, "values": {"sites": {"Sc": {"Vzz_1e21_V_per_m2": -4.96, "asymmetry": 0.0, "Vzz_axis": "along c (towards a neighbouring C)", "isotope": "45Sc", "quadrupole_coupling_size_MHz": 26.4, "highest_NQR_line_MHz": 5.65}, "Hf": {"Vzz_1e21_V_per_m2": -60.2, "asymmetry": 0.04, "isotope": "177Hf", "quadrupole_coupling_size_MHz": 4902, "highest_NQR_line_MHz": 1050}, "Sn": {"Vzz_1e21_V_per_m2": -5.22, "asymmetry": 0.0}, "C": {"Vzz_1e21_V_per_m2": 1.28, "asymmetry": 0.0}}}, "ground_state": {"method": "r²SCAN", "program": "dft", "energy_above_hull_meV_per_atom": 80, "magnetic_order": "ferromagnetic", "kind_of_order_is_decided_in_this_method": false}, "notes_on_the_results": {"notes": ["At Hf, Sn and C, a coarser mesh of k-points may change the gradient by up to a quarter, or by 0.04 × 10²¹ V/m² where it is small.", "The remaining notes are on the crystal's structure and ground state.", "DFT often gives a metal weak moments that the real one lacks, so this one's may not be real."]}, "run_times": {"this_property": ["r²SCAN single point with electric field gradients, 2 runs (7 atoms, spin-polarised): 27 s (1,200 k-points) and 40 s (2,700 k-points) on 16 vCPUs (AMD EPYC)."]}}